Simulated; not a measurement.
{"material": "amorphous Bi₅₈Ti₁₉Te₂₃ oxide", "family": "optical oxide films and glasses", "design": {"base": "Bi", "second": "Ti", "second_percent": 19, "third": "Te", "third_percent": 23, "fourth": null, "fourth_percent": 0}, "nominal_atomic_percent": {"Bi": 21.4, "O": 63.1, "Te": 8.49, "Ti": 7.01}, "method": "One cell of this glass, which learned potentials quenched from the melt and DFT then relaxed. One cell's values scatter about the glass's. Springs kept the hot anions from pairing. So fast a quench leaves more disorder than a real glass has, and the composition may really crystallise or unmix. VASP then calculated the cells in r²SCAN+rVV10 at one k-point, without spin. A cell counts as relaxed if no force is over 0.15 eV/Å. A learned potential proposes how the ions follow a strain or a field, and directions in which it slides are pinned. That can leave one cell's modulus a fifth too high. The moduli are Voigt's averages, an upper bound. Neighbours are counted within 1.32 times the cation's usual distance to its three nearest anions, and their means are over the cations. The mean bond length averages each kind of bond's median. The formation energy is from the elements' crystals and molecules, whose runs had their own cutoff and k-meshes, with no correction. The electrons' responses are plain r²SCAN's. The spectrum is of independent electrons on a finer mesh, with the empty bands raised by HSE06's shift. Tauc's line is fitted where α is 30,000 to 200,000 per cm, and no gap is given where it ends well below the cells' lowest transitions. The index is at 633 nm, from ε∞ in a finite field, with that spectrum's dispersion.", "check_against_measurements": {"summary": "Against measurements on dense films and bulk glasses of oxides and oxynitrides, this method's mean error, and its root-mean-square error in a change, were: density 1% low and 5% (45 cases); Young's modulus 18% low and 21% (29 cases); index 1% high and 3% (34 cases); dielectric constant κ 3% low and 37% (76 cases); Tauc gap 13% low and 23% (31 cases, and 1 with no value). Over amorphous materials of all sorts, they were 1% high and 2% for 50 bond lengths, and 1% high and 13% for 53 coordination numbers. No formation energy or thermal conductivity was compared.", "properties": {"density": {"bar": "met", "least_change_taken_as_resolved": "12%"}, "Young's modulus": {"bar": "missed, with an error in a change of 21% (23% among films), against a bar of 11% and 64% for predicting no change", "least_change_taken_as_resolved": "26%"}, "refractive index": {"bar": "missed, with an error in a change of 4.1% among films, against a bar of 3.5% and 19% for predicting no change", "least_change_taken_as_resolved": "7%"}, "dielectric constant κ": {"bar": "missed, with an error in a change of 37% (45% among films), against a bar of 15% and 90% for predicting no change", "least_change_taken_as_resolved": "57%"}, "Tauc gap": {"bar": "missed, with an error in a change of 23%, against a bar of 9% and 39% for predicting no change", "least_change_taken_as_resolved": "26%"}, "mean bond length": {"bar": "missed, with an error in a change of 2.7% among films, against a bar of 2% and 22% for predicting no change", "least_change_taken_as_resolved": "4%"}, "mean coordination number": {"bar": "missed, with an error in a change of 13% (15% among films), against a bar of 10% and 69% for predicting no change", "least_change_taken_as_resolved": "17%"}}}, "atoms_in_the_cell": {"Bi": 22, "O": 65, "Te": 9, "Ti": 7}, "density_g_per_cm3": 7.078, "youngs_modulus_gpa": 41.634, "mean_coordination": 5.0, "mean_bond_length_angstrom": 2.179, "formation_energy_ev_per_atom": -1.667, "bulk_modulus_gpa": 36.739, "shear_modulus_gpa": 15.877, "failures": [], "structure_from_the_learned_potential": {"cubic_cell_side_angstrom": 11.985, "positions_angstrom": {"Bi": [[10.387, 0.22, 1.899], [9.973, 11.859, 10.022], [5.242, 4.6, 6.697], [6.635, 9.081, 2.649], [4.132, 6.454, 1.515], [6.037, 3.996, 10.258], [7.326, 5.441, 3.391], [7.659, 8.26, 5.989], [2.642, 2.696, 0.196], [8.905, 11.558, 5.921], [5.836, 0.425, 11.634], [10.649, 5.936, 5.343], [11.558, 9.501, 3.887], [1.673, 4.463, 4.057], [4.43, 2.468, 3.668], [3.952, 7.531, 4.636], [1.775, 5.948, 7.571], [11.265, 6.432, 1.933], [5.235, 7.352, 9.544], [4.853, 11.369, 5.568], [8.903, 2.731, 7.896], [7.876, 6.432, 0.138]], "O": [[11.118, 4.102, 8.796], [3.633, 3.149, 5.582], [1.14, 8.241, 7.063], [11.176, 1.096, 7.815], [3.096, 6.69, 9.684], [7.306, 2.167, 11.18], [1.472, 1.422, 6.796], [6.055, 9.01, 4.76], [3.038, 1.027, 8.836], [6.998, 4.396, 0.49], [3.954, 11.08, 11.651], [0.457, 8.678, 2.123], [10.272, 10.121, 2.248], [10.374, 7.545, 7.026], [9.191, 5.84, 1.926], [10.92, 7.406, 3.824], [5.397, 5.999, 4.387], [2.72, 6.378, 3.244], [1.782, 3.728, 7.536], [6.746, 2.692, 8.042], [2.001, 0.746, 0.761], [4.219, 3.467, 8.246], [6.775, 2.366, 2.188], [11.152, 0.497, 5.153], [11.329, 3.33, 6.184], [4.601, 8.319, 2.58], [8.905, 9.576, 5.036], [6.721, 11.37, 6.667], [10.791, 11.278, 0.021], [0.625, 2.223, 4.006], [8.949, 2.139, 5.818], [8.565, 5.303, 7.248], [7.344, 8.759, 11.658], [8.197, 4.769, 9.975], [1.384, 11.191, 5.466], [5.999, 0.949, 4.328], [6.633, 6.76, 1.873], [8.349, 0.735, 1.262], [5.713, 6.187, 11.186], [11.656, 4.83, 3.378], [0.815, 5.84, 5.662], [1.872, 5.679, 0.116], [1.286, 10.096, 11.858], [10.9, 8.162, 11.93], [8.306, 0.635, 8.353], [1.167, 11.004, 8.372], [7.688, 7.482, 9.06], [3.6, 6.056, 6.54], [2.964, 3.407, 2.157], [10.064, 2.197, 10.799], [9.467, 9.657, 9.485], [0.656, 11.454, 2.821], [6.127, 11.155, 2.284], [3.162, 0.779, 3.846], [11.066, 10.302, 6.912], [8.268, 6.841, 4.589], [4.781, 1.109, 6.865], [8.037, 11.331, 10.901], [3.913, 10.465, 7.474], [5.651, 0.222, 9.505], [5.712, 5.648, 8.508], [4.613, 2.285, 11.69], [8.65, 0.095, 3.8], [3.345, 8.008, 0.155], [0.762, 2.371, 9.805]], "Te": [[7.646, 9.646, 10.024], [8.094, 2.777, 0.816], [11.569, 8.771, 7.933], [9.02, 6.114, 8.862], [1.945, 7.257, 11.116], [3.016, 11.142, 8.971], [10.654, 2.309, 4.715], [2.61, 10.932, 0.967], [11.43, 3.456, 10.561]], "Ti": [[0.361, 11.835, 6.897], [11.556, 9.55, 0.692], [1.363, 0.481, 4.123], [7.13, 0.555, 2.914], [0.327, 2.636, 7.735], [6.419, 0.816, 8.014], [3.288, 2.261, 7.332]]}}, "structure_relaxed_by_dft": {"cubic_cell_side_angstrom": 11.866, "positions_angstrom": {"Bi": [[10.338, 0.318, 1.765], [9.831, 11.802, 9.86], [5.17, 4.723, 6.627], [6.715, 8.928, 2.626], [4.341, 6.16, 1.417], [5.735, 3.848, 10.014], [7.321, 5.336, 3.433], [7.509, 8.28, 6.011], [2.575, 2.372, 0.218], [8.75, 11.545, 5.843], [5.625, 0.363, 11.528], [10.463, 5.952, 5.3], [11.381, 9.545, 3.843], [1.658, 4.467, 4.08], [4.478, 2.527, 3.683], [3.859, 7.489, 4.425], [1.717, 6.047, 7.48], [11.19, 6.47, 1.943], [5.088, 7.522, 9.479], [4.681, 11.272, 5.473], [8.724, 2.788, 7.877], [7.784, 6.333, 0.118]], "O": [[10.936, 4.111, 8.756], [3.612, 3.28, 5.613], [1.03, 8.253, 6.947], [11.018, 1.143, 7.775], [2.928, 6.958, 9.562], [7.104, 2.147, 10.989], [1.41, 1.481, 6.681], [5.901, 8.896, 4.718], [2.926, 1.112, 8.76], [6.713, 4.389, 0.538], [4.444, 9.936, 11.483], [0.522, 8.685, 2.15], [10.196, 10.103, 2.113], [10.186, 7.568, 6.933], [9.144, 5.804, 1.93], [10.741, 7.455, 3.791], [5.326, 5.888, 4.322], [2.686, 6.189, 3.124], [1.728, 3.766, 7.514], [6.559, 2.679, 8.121], [3.301, 0.249, 0.574], [4.149, 3.542, 8.258], [6.493, 2.24, 2.023], [10.993, 0.579, 5.121], [11.17, 3.38, 6.136], [4.629, 8.16, 2.392], [8.695, 9.561, 4.902], [6.577, 11.23, 6.602], [10.878, 11.242, 11.773], [0.529, 2.272, 3.92], [8.767, 2.209, 5.776], [8.424, 5.25, 7.249], [7.744, 8.709, 0.05], [8.187, 4.69, 9.93], [1.295, 11.087, 5.393], [5.939, 0.862, 4.244], [6.647, 6.662, 1.945], [8.256, 0.794, 1.191], [5.542, 6.549, 11.279], [11.511, 4.851, 3.369], [0.797, 5.889, 5.568], [2.568, 4.812, 11.462], [1.532, 9.969, 11.681], [11.049, 8.136, 11.717], [8.148, 0.631, 8.262], [1.123, 10.952, 8.334], [7.614, 7.393, 9.199], [3.548, 6.162, 6.452], [3.052, 3.182, 2.111], [9.927, 2.189, 10.784], [9.312, 9.59, 9.422], [0.698, 11.527, 2.708], [6.113, 10.97, 2.152], [3.156, 0.864, 3.996], [10.851, 10.289, 6.908], [8.164, 6.788, 4.666], [4.694, 1.152, 6.786], [7.915, 11.28, 10.865], [3.753, 10.411, 7.434], [5.438, 0.074, 9.377], [5.546, 5.758, 8.496], [4.475, 2.345, 11.242], [8.619, 0.206, 3.7], [2.807, 7.441, 0.432], [0.682, 2.383, 9.751]], "Te": [[7.6, 9.505, 10.224], [7.848, 2.795, 0.733], [11.373, 8.748, 7.881], [8.944, 6.061, 8.852], [1.84, 6.48, 11.035], [2.97, 11.117, 8.96], [10.487, 2.377, 4.655], [3.087, 10.21, 0.873], [11.252, 3.47, 10.518]], "Ti": [[0.339, 11.763, 6.853], [11.656, 9.535, 0.619], [1.331, 0.565, 4.102], [7.059, 0.512, 2.797], [0.267, 2.683, 7.682], [6.267, 0.753, 7.944], [3.213, 2.354, 7.292]]}}, "run_times": ["melt and quench on the learned potential PET-MAD-S 1.6 (with VASP's single points, to correct its pressure), 6 runs (100 to 103 atoms): 4,706 to 9,519 s each on 4 vCPUs (Intel Xeon).", "r²SCAN+rVV10 relaxation in VASP, 6 runs (100 to 103 atoms): 691 to 4,310 s each on 16 vCPUs (AMD EPYC, Intel Xeon).", "r²SCAN response to a field in VASP, with no result, 2 runs: 4,084 to 8,685 s each on 16 vCPUs (AMD EPYC).", "r²SCAN+rVV10 elastic constants in VASP, 6 runs (100 to 103 atoms): 1,438 to 1,791 s each on 16 vCPUs (AMD EPYC, Intel Xeon).", "HSE06 levels in VASP, 4 runs (100 to 103 atoms): 359 to 458 s each on 16 vCPUs (AMD EPYC, Intel Xeon).", "r²SCAN optical spectrum in VASP, 4 runs (100 to 103 atoms): 449 to 1,057 s each on 16 vCPUs (AMD EPYC, Intel Xeon).", "r²SCAN response to a field in VASP, 2 runs (100 to 103 atoms): 699 to 3,877 s each on 16 vCPUs (AMD EPYC, Intel Xeon).", "r²SCAN response to a field in VASP (again, by damped steps, as the Born charges had missed their sum rule) (100 atoms): 4,038 s on 16 vCPUs (AMD EPYC).", "r²SCAN+rVV10 force constants in VASP (100 atoms): 1,098 s on 16 vCPUs (Intel Xeon).", "r²SCAN response to a field in VASP (again, by damped steps, as the Born charges had missed their sum rule), with no result: 2,498 s on 16 vCPUs (AMD EPYC)."]}